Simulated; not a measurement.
{"formula": "LaPS", "space_group": "Pnma", "property": "point defect", "of": {"defect": "Br on S's site", "site": ["S", "4c", 0.0144, 0.25, 0.311]}, "method": {"name": "DD-RSH-CAM supercell at one k-point, with the atoms held where r²SCAN left them after a search in PBEsol, and corrected for its size", "program": "VASP 6.6.1, with our DFT code for the band gap and the permittivities, and pydefect 0.10.1 for the correction", "known_error": "Seventeen donors' levels were 0.19 eV from measured ones on average, but the six deeper than 0.1 eV were 0.4 off and the worst 1.7."}, "notes": ["Charges from +1 to −1 were calculated, in a supercell of 96 atoms whose images lie 11.5 Å apart. There, at one mean-value k-point, away from Γ, VASP relaxed eleven defect structures with PBEsol, and then, with r²SCAN, the best at each charge that the defect held. A relaxation stops, often at its first step in the second functional, once it is predicted to gain under 4 meV more in the first or 8 meV in the second, and that gain is counted. One that runs out of steps may have up to 50 meV left. The size correction (after Kumagai and Oba) uses a static permittivity of 16.2 to 17.2 by axis. Of two sites it is on the one that is lowest at a charge of +1, by 0.21 eV in PBEsol. Its other charges were started only there, and on another site its levels may differ.", "Only the nearest neighbours are listed, so longer bonds may be left out.", "A shallow level's depth isn't the hybrid's own, since the model takes its mass and permittivity from the study in r²SCAN."], "caution": "Some of these results are doubtful; see the notes after them.", "values": {"host_band_gap_eV": 0.75, "stable_charges": [1, 0], "transition_levels": [{"charges": "+1/0", "above_valence_band_eV": 0.74, "below_conduction_band_eV": 0.02, "kind": "shallow donor"}]}, "structure": {"cell": {"a": 5.737, "b": 5.636, "c": 17.342}, "sites": [["La", "4c", 0.0163, 0.25, 0.1374], ["La", "4c", 0.483, 0.25, 0.8504], ["P", "8d", 0.1879, 0.0497, 0.503], ["S", "4c", 0.0144, 0.25, 0.311], ["S", "4c", 0.4876, 0.25, 0.6801]], "relaxed_in": "r²SCAN", "starting_structure": "a calculated one from the Materials Project"}, "ground_state": {"method": "r²SCAN", "program": "our DFT code", "energy_above_hull_meV_per_atom": 0, "magnetic_order": "none"}, "notes_on_the_results": {"notes": ["VASP then ran DD-RSH-CAM on two of the defect's structures and on the perfect cell, with the atoms held. Those are the states that were stable in r²SCAN or might become so, and the hybrid hasn't tested any other charge. The valence-band top is the perfect cell's highest level, moved by r²SCAN's step from its k-point to the true top, and the gap of 0.8 eV is DD-RSH-CAM's by our DFT code. DD-RSH-CAM's share of exact exchange falls from 100% at short range to 11% at long range, which is the inverse of the crystal's electronic permittivity, and is half way between at 0.4 Å.", "As the Fermi level rises through the gap, the defect's charge goes from +1 to 0. (+1/0) is shallow: no deeper state of its electron was found, and a hydrogen-like model with a calculated band mass of 0.36 free-electron masses binds it by roughly 0.017 eV. No negative state was found to be stable in the gap.", "Counting from the valence-band top, the study from r²SCAN's energies, in HSE06's gap of 0.7 eV, has (+1/0) shallow, about 0.017 eV from the conduction-band bottom by a hydrogen-like model.", "At a charge of +1, it has 5 La at 3.02 to 3.18 Å and 4 S at 3.50 to 3.55 Å, where S had 5 La at 2.90 to 3.02 Å and 4 S at 3.56 to 3.62 Å.", "In DD-RSH-CAM some of the charge is in a band at a charge of 0, so that state is left out.", "Much of the conduction-band bottom lies on La, whose 4f levels r²SCAN misplaces, so the defect's levels are less sure than usual. At a charge of −1 the extra electrons spread widely from each of the search's usual starting structures that settled in PBEsol, whose conduction band lies too low. So four distorted starting structures were relaxed again at a k-point where that band lies 0.52 eV higher. None gave a settled structure with those electrons localised in the gap. A DX centre isn't ruled out.", "These further numbers aren't settled. A state at a charge of 0 isn't counted, since some of the charge is in a band. If it is counted, then by DD-RSH-CAM's own states, at +1 and 0, (+1/0) lies 0.20 eV inside the conduction band. The energy of so spread an electron depends on the cell. At its one k-point, the perfect crystal's lowest empty level lies 0.46 eV above the conduction-band bottom, and the electron gains up to 0.15 eV by exchange with itself.", "The remaining notes are on the crystal's structure and ground state.", "Learned potentials relaxed some other structures of this formula and put them higher, and DFT didn't calculate them, so one may still be lower.", "In r²SCAN, a gap as narrow as this crystal's is often half the real one, or less."]}, "run_times": {"this_property": ["Our DFT code, r²SCAN DFPT permittivity and Born charges with their ground state (24 atoms, 50 k-points, further k-points of its own for the field's response): 2.2 min on 16 vCPUs (AMD EPYC).", "Our DFT code, RPA@r²SCAN dielectric matrix at one q-point with its ground state (24 atoms, 2 k-points, 2,339 empty bands, 100 eV screening cutoff): 4.1 min on 16 vCPUs (AMD EPYC).", "Our DFT code, DD-RSH-CAM single point (24 atoms, 18 k-points): 1.9 min on 32 vCPUs (AMD EPYC).", "Our DFT code, DD-RSH-CAM's screened stand-in single point with band energies (24 atoms, 18 k-points, bands at 5 k-points): 3.5 min on 32 vCPUs (AMD EPYC).", "Our DFT code, r²SCAN single point (24 atoms, 18 k-points): 19 s on 4 vCPUs (AMD EPYC).", "Our DFT code, HSE06 single point with band energies (24 atoms, 18 k-points, bands at 5 k-points): 3.4 min on 32 vCPUs (AMD EPYC).", "Our DFT code, r²SCAN single point with band energies (24 atoms, 36 k-points, bands at 4 k-points): 34 s on 4 vCPUs (AMD EPYC).", "Our DFT code, r²SCAN DFPT Γ-point phonons, permittivity and Born charges with their ground state (24 atoms, 50 k-points, further k-points of its own for the field's response): 3.5 min on 16 vCPUs (AMD EPYC).", "pydefect, finite-size charge corrections, 22 runs: 2 to 5 s each on 4 vCPUs, summing to 69 s.", "Its runs, timed or not, include those on the perfect crystal, and the semilocal search for the defect's structures."]}}